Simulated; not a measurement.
{"formula": "AlSb", "space_group": "F-43m", "property": "a dopant's or impurity's charge states, levels and formation energy", "of": {"defect": "Mg on Al's site"}, "series": ["Guests on Al's site in AlSb (F-43m)", "Mg on Al's site in different crystals"], "results": {"r²SCAN+rVV10": {"method": {"name": "r²SCAN+rVV10 supercell at one k-point, searched from several starting structures in PBEsol, corrected for its size, and set against HSE06's band edges, with the energies of the states that are stable or nearly so from a larger supercell of 128 atoms at four k-points", "program": "VASP 6.6.1 for the supercells and the alignment of the band edges, and our DFT code for the host's permittivities, gap in HSE06 and competing phases, with our own scripts for the search, the relaxations and the size correction", "known_error": "As it's run here, 23 levels of single acceptors were 0.20 eV from measured ones on average, or 48% of their mean depth, and mostly too deep. It gave no value for 1 more, which may be the harder ones. The tests of the method as it's run here weren't blind: the calculation, and our rules for which values count, were refined after results on those cases had been seen, though nothing was fitted to them. With earlier builds and no larger supercell, a blind test missed our pass mark on 15 acceptors, whose depths were 0.20 eV from measured ones on average (75% of the mean depth), and mostly too large. Formation energies were checked only for 8 interstitial 3d metals in Si, and were 0.43 eV (16%) from measured ones on average, and mostly too low.", "formation_energies": "They are VASP's, all raised by 0.03 eV, which is our DFT code's difference from it on single points at a charge of −1, each with its own elements. That is because VASP's PAW files here are lighter."}, "values": {"host_band_gap_in_HSE06_eV": 1.76, "stable_charges": [0, -1], "transition_levels": [{"charges": "0/-1", "rests_on": "a hydrogen-like model with r²SCAN's band mass", "above_valence_band_eV": 0.06, "below_conduction_band_eV": 1.7, "kind": "shallow acceptor"}], "formation_energy_with_fermi_level_at_valence_band_top_eV": {"0": 1.12, "-1": 1.17}, "formation_energy_with_fermi_level_in_mid_gap_eV": 0.3, "growth_for_these_energies": {"favours_the_defect": "most", "chemical_potentials_from_elements_at_0_K_eV": {"Mg": -0.82, "Al": -0.48}, "in_equilibrium_with": ["elemental Sb", "solid Mg₃Sb₂ from the Materials Project"]}}, "bader_charges": {"method": "Bader's partition of r²SCAN+rVV10's density in our DFT code, on VASP's structures and spins, in units of e. They are usually much smaller than formal charges.", "by_the_cell's_charge": {"−1": {"guest": 1.55, "atom_that_it_replaces": 1.84, "nearest_neighbours": [{"element": "Sb", "count": 4, "mean_charge": -1.92, "in_the_perfect_crystal": -1.84}]}}}, "second_code": {"method": "Our DFT code repeated the stable states in r²SCAN+rVV10 as single points on VASP's structures and spins, with its own PAW files and its own energies of the elements. It then searched each for a lower electronic state, with the spin free and the atoms held. The structures, the band edges, any change in a larger supercell and any hydrogen-like estimate are taken from the first calculation, so those aren't checked.", "formation_energy_from_the_elements_in_mid_gap": {"VASP_eV": -0.07, "dft_eV": -0.05}, "search_by_charge": {"−1": "It found no state more than 0.05 eV lower."}}}, "HSE06": {"method": {"name": "HSE06 supercell at one k-point, with the atoms relaxed from where r²SCAN+rVV10 left them after a search in PBEsol, and corrected for its size, with r²SCAN+rVV10's changes of energy in a larger supercell of 128 atoms at four k-points", "program": "Our DFT code, after the semilocal runs in VASP 6.6.1, with our own scripts for the search, the relaxations and the size correction", "known_error": "As it's run here, 22 levels of single acceptors were 0.12 eV from measured ones on average, or 29% of their mean depth. It gave no value for 2 more, which may be the harder ones. The tests of the method as it's run here weren't blind: the calculation, and our rules for which values count, were refined after results on those cases had been seen, though nothing was fitted to them."}, "values": {"host_band_gap_eV": 1.76, "stable_charges": [0, -1], "transition_levels": [{"charges": "0/-1", "above_valence_band_eV": 0.19, "below_conduction_band_eV": 1.57, "doubt": "Its hole may be widely spread, which in so small a cell makes it too deep"}]}}, "DD-RSH-CAM": {"method": {"name": "DD-RSH-CAM supercell at one k-point, with the atoms relaxed from where r²SCAN+rVV10 left them after a search in PBEsol, and corrected for its size, with r²SCAN+rVV10's changes of energy in a larger supercell of 128 atoms at four k-points", "program": "Our DFT code, after the semilocal runs in VASP 6.6.1, with our own scripts for the search, the relaxations and the size correction", "known_error": "As it's run here, 20 levels of single acceptors were 0.53 eV from measured ones on average, or 122% of their mean depth, and mostly too deep. We count that as a miss. It gave no value for 4 more, which may be the harder ones. The tests of the method as it's run here weren't blind: the calculation, and our rules for which values count, were refined after results on those cases had been seen, though nothing was fitted to them."}, "values": {"host_band_gap_eV": 1.79, "stable_charges": [0, -1], "transition_levels": [{"charges": "0/-1", "above_valence_band_eV": 0.26, "below_conduction_band_eV": 1.53, "doubt": "Its hole may be widely spread, which in so small a cell makes it too deep"}]}}}, "agreement": "The functionals r²SCAN+rVV10, HSE06 and DD-RSH-CAM agree that this defect can turn negative (an acceptor level), and that it is stable at a charge of 0 and −1. A level counts here however deep it is, and needn't dope the crystal. The one level that can be compared is (0/−1): r²SCAN+rVV10, HSE06 and DD-RSH-CAM put it 3%, 11% and 15% of the way up their gaps, and differ by 12% of the gap. In r²SCAN+rVV10 it is taken as shallow, with a hydrogen-like model's depth. These results aren't independent: the hybrids start from r²SCAN+rVV10's structures and spins, or from each other's, and try no other charge, and r²SCAN+rVV10 takes HSE06's band edges.", "formation_energy_from_the_elements_in_mid_gap": {"about": "The guest comes from its element at 0 K, and any atom that it replaces returns to its own, so no compound limits their chemical potentials. The Fermi level is in the middle of HSE06's gap, and each method has its own lowest charge there. The elements have r²SCAN's structures and magnetic orders in each method, but for weak moments and moves worth under 0.05 eV, and any change that r²SCAN found in a larger supercell is added in each. Unless it's noted otherwise, the r²SCAN and rev-vdW-DF2 values are VASP's, shifted by our DFT code's difference from it on single points in r²SCAN. The HSE06 value comes from the same code and supercells as its levels, with no dispersion forces. The rev-vdW-DF2 value comes from single points in VASP on r²SCAN's structures and spins, at each charge within 0.5 eV of the lowest in r²SCAN. HSE06's and rev-vdW-DF2's formation energies haven't been checked against measurements.", "r²SCAN+rVV10": {"program": "VASP, shifted towards our DFT code", "charge": -1, "energy_eV": -0.05}, "HSE06": {"program": "our DFT code", "charge": -1, "energy_eV": -0.01, "by_charge_with_fermi_level_at_valence_band_top_eV": {"0": 0.69, "−1": 0.87}}, "rev-vdW-DF2": {"program": "VASP, shifted towards our DFT code", "charge": -1, "energy_eV": 0.01}, "agreement": {"on_the_sign": "too near zero to tell", "spread_eV": 0.06}}, "explaining_quantities": {"about": "These are for the first supercell, and the charges that came out stable, except those whose energy is only an estimate. Each functional relaxes from the last one's structure, and stops once it's predicted to gain under 8 meV more (16 in r²SCAN, after its first step), so distances may be a few hundredths of an Å off its own minimum, or still the last one's. One k-point can split bonds that should be equal, by as much as 6% for a soft centre in a narrow gap, and so a splitting of that size doesn't show a real distortion. A guest's move off its site may be false too. Orbitals are Kohn–Sham ones at the supercell's one k-point, which misses the band edges, and count from that functional's own valence-band top with no correction for the cell's charge, so they aren't transition levels. The nearest atoms needn't all be bonded.", "host_band_edges_on_r²SCAN+rVV10's_structure_with_the_mean_potentials_aligned": {"r²SCAN+rVV10": {"valence_band_top_eV": 0.0, "conduction_band_bottom_eV": 1.42}, "HSE06": {"valence_band_top_eV": -0.26, "conduction_band_bottom_eV": 1.49}}, "host_static_permittivity_in_r²SCAN_principal_values": [11.5, 11.5, 11.5], "r²SCAN+rVV10": {"moments_and_shares": "within VASP's atomic spheres", "nearest_atoms_of_the_replaced_atom_Å": {"Sb": [2.67, 2.67, 2.67, 2.67]}, "by_charge": {"-1": {"no_atom_moved_in_this_functional": true, "nearest_atoms_Å": {"Sb": [2.72, 2.72, 2.73, 2.73]}, "guest_off_its_site_Å": 0.02, "largest_move_of_a_host_atom_Å": 0.07, "the_cell's_moment_μB": 0, "highest_filled_orbital": {"eV": 0.02, "percent_on_the_guest": 1}, "lowest_empty_orbital": {"eV": 1.78, "percent_on_the_guest": 0}}}}, "HSE06": {"moments_and_shares": "Hirshfeld's and Voronoi's, in our DFT code", "nearest_atoms_of_the_replaced_atom_Å": {"Sb": [2.67, 2.67, 2.67, 2.67]}, "by_charge": {"0": {"nearest_atoms_Å": {"Sb": [2.73, 2.73, 2.77, 2.77]}, "guest_off_its_site_Å": 0.03, "largest_move_of_a_host_atom_Å": 0.12, "the_cell's_moment_μB": 1, "moment_on_the_guest_μB": 0.03, "highest_filled_orbital": {"eV": -0.07, "percent_on_the_guest": 2}, "lowest_empty_orbital": {"eV": 0.22, "percent_on_the_guest": 4}}, "-1": {"no_atom_moved_in_this_functional": true, "nearest_atoms_Å": {"Sb": [2.72, 2.72, 2.73, 2.73]}, "guest_off_its_site_Å": 0.02, "largest_move_of_a_host_atom_Å": 0.07, "the_cell's_moment_μB": 0, "highest_filled_orbital": {"eV": -0.04, "percent_on_the_guest": 3}, "lowest_empty_orbital": {"eV": 2.12, "percent_on_the_guest": 1}}}}, "DD-RSH-CAM": {"moments_and_shares": "Hirshfeld's and Voronoi's, in our DFT code", "nearest_atoms_of_the_replaced_atom_Å": {"Sb": [2.67, 2.67, 2.67, 2.67]}, "by_charge": {"0": {"no_atom_moved_in_this_functional": true, "nearest_atoms_Å": {"Sb": [2.72, 2.72, 2.75, 2.75]}, "guest_off_its_site_Å": 0.03, "largest_move_of_a_host_atom_Å": 0.1, "the_cell's_moment_μB": 1, "moment_on_the_guest_μB": 0.03, "highest_filled_orbital": {"eV": -0.07, "percent_on_the_guest": 2}, "lowest_empty_orbital": {"eV": 0.35, "percent_on_the_guest": 4}}, "-1": {"no_atom_moved_in_this_functional": true, "nearest_atoms_Å": {"Sb": [2.72, 2.72, 2.73, 2.73]}, "guest_off_its_site_Å": 0.02, "largest_move_of_a_host_atom_Å": 0.07, "the_cell's_moment_μB": 0, "highest_filled_orbital": {"eV": -0.03, "percent_on_the_guest": 3}, "lowest_empty_orbital": {"eV": 2.15, "percent_on_the_guest": 1}}}}}, "structure": {"host": {"relaxed_in": "r²SCAN+rVV10", "relaxed_by": "our DFT code", "cell": {"a": 6.158}, "sites": [["Al", "4a", 0, 0, 0], ["Sb", "4c", 0.25, 0.25, 0.25]], "starting_structure": "a measured one from the Crystallography Open Database"}, "defect_in_r²SCAN+rVV10": {"supercell_vectors_Å": [[9.237, 0.0, -9.237], [0.0, 9.237, -9.237], [9.237, 9.237, 0.0]], "the_16_nearest_atoms_from_the_guest_by_charge_Å": {"-1": [["Sb", -1.58, -1.55, 1.58], ["Sb", 1.59, -1.55, -1.58], ["Sb", 1.57, 1.59, 1.57], ["Sb", -1.57, 1.59, -1.57], ["Al", -3.08, -3.06, 0.03], ["Al", -3.07, 0.04, -3.07], ["Al", 0.04, -3.06, -3.08], ["Al", -0.03, -3.06, 3.09], ["Al", 3.09, -3.06, -0.02], ["Al", 3.07, 0.05, 3.08], ["Al", 0.02, 3.09, 3.07], ["Al", -0.02, 3.09, -3.07], ["Al", 3.09, -0.01, -3.08], ["Al", 3.08, 3.09, 0.03], ["Al", -3.08, 3.09, -0.02], ["Al", -3.08, -0.01, 3.09]]}}}, "notes": {"on all the methods": ["Charges from +1 to −1 were calculated, in a supercell of 54 atoms whose images lie 13.1 Å apart. There, at one mean-value k-point, away from Γ, VASP relaxed twelve defect structures with PBEsol, and then, with r²SCAN+rVV10, the best at each charge that the defect held. A relaxation stops, often at its first step in the second functional, once it is predicted to gain under 4 meV more in the first or 8 meV in the second (16 after its first step), and that gain is counted. One that runs out of steps may have up to 50 meV left. The size correction (after Kumagai and Oba) uses a static permittivity of 11.5. Of the structures in PBEsol, 4 began from random distortions, at a charge of −1. Where PBEsol left other forms near the best there, the lowest few were relaxed in r²SCAN+rVV10 too. That stage found no clearly lower state that is counted.", "Only the nearest neighbours are listed, so longer bonds may be left out.", "Every value leaves out spin–orbit coupling, which in r²SCAN+rVV10 narrows the host's gap by 0.21 eV (14%).", "The host was relaxed with its symmetry kept. On a coarser k-mesh that both codes took, VASP's gap with the supercell's PAW files differs from our DFT code's in HSE06 by +0.052 eV (+3.0%), and in DD-RSH-CAM by +0.204 eV (+11.4%). The conduction-band bottom is set by our DFT code's gap, so depths below it from VASP's cells would change by as much against VASP's own.", "DD-RSH-CAM's share of exact exchange comes from the electronic permittivity in r²SCAN, and wasn't made self-consistent. Fitted to the screening in the random-phase approximation on r²SCAN's bands, its inverse range is 1.14 Å⁻¹.", "The search can still miss a lower structure. In 91 settled defects of a random sample, twelve further random starting structures at each charge that they held lowered the least energy at some Fermi level by over 0.1 eV in 11, in r²SCAN's first supercell. The median of those falls was 0.4 eV (17% of the gap), and the largest 1.9 eV. Counting unstable charges too, 27 of 424 states fell by over 0.1 eV. This record's values include no such further random structures.", "To scale any error here, 0.1 eV is 5.7% of this crystal's gap in HSE06. The tests and other runs of ours that the methods' notes cite mostly used earlier builds of the programs."], "on r²SCAN+rVV10": ["Aligned by the mean electrostatic potential, HSE06's valence-band top lies 0.26 eV below r²SCAN+rVV10's, and its conduction-band bottom 0.07 eV above r²SCAN+rVV10's, whose gap is 1.42 eV with the supercell's settings. Unless it is said below, a deep level stays put while those edges move, so its depth changes by that edge's shift.", "With r²SCAN+rVV10, VASP also relaxed the states that are stable or nearly so in a larger supercell, of 128 atoms whose images lie 17.4 Å apart, and corrected them likewise. That changed their energies by −0.04 eV at −1. In that cell they and the perfect crystal were last relaxed with four k-points in place of one, which by itself changed their energies by up to 0.01 eV. The results include those changes, while the structures are the first cell's. Any other charge takes the change of the nearest one that was repeated. Counting from the valence-band top, the first cell alone gave (0/−1) shallow, about 0.055 eV from the valence-band top by a hydrogen-like model.", "The level (0/−1) is shallow: no deeper state of its hole was found by a search that began in PBEsol, and a hydrogen-like model with a calculated band mass of 0.54 free-electron masses binds it by roughly 0.055 eV.", "At a charge of −1, it has 4 Sb at 2.72 Å, where Al had 4 Sb at 2.67 Å.", "With the Fermi level less than 0.58 eV below the conduction-band bottom its energy is below zero, so it would form until it had pushed the Fermi level back.", "The chemical potentials rest on energies at 0 K in r²SCAN+rVV10, by our DFT code, of the elements, the host and any competing phases, each relaxed within its symmetry and searched for lower magnetic states in small cells. Those phases were picked from lists of known and predicted crystals by earlier calculations and learned potentials' estimates, so one may have been missed. Unmeasured cells that seem to be only the host with a little of the guest weren't counted."], "on HSE06": ["Our DFT code then relaxed the perfect cell and two of the defect's structures in HSE06, on the same lattice but without dispersion forces. The perfect cell's atoms hardly moved. The valence-band top is the perfect cell's highest level, moved by HSE06's step from its k-point to the true top, and the gap of 1.8 eV is HSE06's by our DFT code.", "A carrier is widely spread in the hybrid. In so small a cell such a hole's exchange with itself and the size correction tend to make its level too deep, and it may really be shallow.", "At each structure's end our DFT code searched for a lower electronic state, with the net spin free. The atoms were held in that search, so it can miss a state that is lower only once they have moved. For the states that count it found none more than 0.03 eV lower.", "With r²SCAN+rVV10, VASP also relaxed the states that are stable or nearly so in a larger supercell, of 128 atoms whose images lie 17.4 Å apart, and corrected them likewise. That changed their energies by −0.04 eV at −1. In that cell they and the perfect crystal were last relaxed with four k-points in place of one, which by itself changed their energies by up to 0.01 eV. HSE06 wasn't run in that cell, and its energies at those charges are given the same changes. Any other charge takes the change of the nearest one that was repeated.", "As the Fermi level rises through the gap, the defect's charge goes from 0 to −1. (0/−1) lies 0.19 eV above the valence-band top and 1.57 eV below the conduction-band bottom. No positive state was found to be stable in the gap.", "Counting from the valence-band top, the study from r²SCAN+rVV10's energies, in the same gap, has (0/−1) shallow, about 0.055 eV from the valence-band top by a hydrogen-like model.", "At a charge of −1, it has 4 Sb at 2.72 Å, where Al had 4 Sb at 2.67 Å. At a charge of 0, with one unpaired electron and 31% of the atoms' spin on three Sb, it has 4 Sb at 2.73 to 2.77 Å, where Al had 4 Sb at 2.67 Å.", "The defect's own relaxation in HSE06 gained 0.00 eV at 0 and 0.00 eV at −1. At a charge of 0 a carrier has a wide orbital, which in so small a cell gains up to 0.08 eV too much by exchange with itself, so it may be bound that much less.", "The following capture's numbers are only for information, and aren't settled, since a carrier has a wide orbital, which so small a cell confines. At a charge of 0 the defect can capture an electron from the conduction-band bottom, which frees 1.57 eV. The atoms then move, by 1.1 amu^½ Å in mass-weighted distance, and give 0.06 eV to phonons, so the emission peaks at 1.51 eV. They relax too little within the cell for the phonons' energy to be told from noise, but by a classical estimate the band is 0.13 eV wide at half its height at 300 K. As it came, that energy is 34 meV, for a Huang–Rhys factor of 1.7, which is only for information. The two states' parabolas cross 9.7 eV up, which is the classical barrier to capture without light. Any error in HSE06's gap passes into these energies."], "on DD-RSH-CAM": ["Our DFT code then relaxed the perfect cell and two of the defect's structures in DD-RSH-CAM, on the same lattice but without dispersion forces. The perfect cell's atoms hardly moved. The valence-band top is the perfect cell's highest level, moved by DD-RSH-CAM's step from its k-point to the true top, and the gap of 1.8 eV is DD-RSH-CAM's by our DFT code. DD-RSH-CAM's share of exact exchange falls from 100% at short range to 10% at long range, which is the inverse of the crystal's electronic permittivity, and is half way between at 0.4 Å.", "A carrier is widely spread in the hybrid. In so small a cell such a hole's exchange with itself and the size correction tend to make its level too deep, and it may really be shallow.", "At each structure's end our DFT code searched for a lower electronic state, with the net spin free. The atoms were held in that search, so it can miss a state that is lower only once they have moved. For the states that count it found none more than 0.03 eV lower.", "With r²SCAN+rVV10, VASP also relaxed the states that are stable or nearly so in a larger supercell, of 128 atoms whose images lie 17.4 Å apart, and corrected them likewise. That changed their energies by −0.04 eV at −1. In that cell they and the perfect crystal were last relaxed with four k-points in place of one, which by itself changed their energies by up to 0.01 eV. DD-RSH-CAM wasn't run in that cell, and its energies at those charges are given the same changes. Any other charge takes the change of the nearest one that was repeated.", "As the Fermi level rises through the gap, the defect's charge goes from 0 to −1. (0/−1) lies 0.26 eV above the valence-band top and 1.53 eV below the conduction-band bottom. No positive state was found to be stable in the gap.", "Counting from the valence-band top, the study from r²SCAN+rVV10's energies, in HSE06's gap of 1.8 eV, has (0/−1) shallow, about 0.055 eV from the valence-band top by a hydrogen-like model.", "At a charge of −1, it has 4 Sb at 2.72 Å, where Al had 4 Sb at 2.67 Å. At a charge of 0, with one unpaired electron, it has 4 Sb at 2.72 to 2.75 Å, where Al had 4 Sb at 2.67 Å.", "The defect's own relaxation in DD-RSH-CAM gained 0.00 eV at 0 and 0.00 eV at −1. At a charge of 0 a carrier has a wide orbital, which in so small a cell gains up to 0.16 eV too much by exchange with itself, so it may be bound that much less.", "The following capture's numbers are only for information, and aren't settled, since a carrier has a wide orbital, which so small a cell confines. At a charge of 0 the defect can capture an electron from the conduction-band bottom, which frees 1.53 eV. The atoms then move, by 0.7 amu^½ Å in mass-weighted distance, and give 0.04 eV to phonons, so the emission peaks at 1.48 eV. They relax too little within the cell for the phonons' energy to be told from noise, but by a classical estimate the band is 0.11 eV wide at half its height at 300 K. As it came, that energy is 37 meV, for a Huang–Rhys factor of 1.1, which is only for information. The two states' parabolas cross 13.3 eV up, which is the classical barrier to capture without light. Any error in DD-RSH-CAM's gap passes into these energies."]}, "run_times": ["HSE06 single point, with a search for lower states, in our DFT code (54 atoms): 125 s on 8 vCPUs (AMD EPYC).", "HSE06 relaxation, with a search for lower states, in our DFT code (54 atoms): 87 s on 8 vCPUs (AMD EPYC).", "HSE06 band edges of the host in our DFT code (2 atoms): 5 s on 16 vCPUs (AMD EPYC).", "HSE06 relaxation, with a search for lower states, in our DFT code, 2 runs (54 atoms): 13 to 20 s each on one H200.", "DD-RSH-CAM single point, with a search for lower states, in our DFT code (54 atoms): 146 s on 8 vCPUs (AMD EPYC).", "DD-RSH-CAM relaxation, with a search for lower states, in our DFT code (54 atoms): 109 s on 8 vCPUs (AMD EPYC).", "DD-RSH-CAM band edges of the host in our DFT code (2 atoms): 6 s on 16 vCPUs (AMD EPYC).", "DD-RSH-CAM relaxation, with a search for lower states, in our DFT code, 2 runs (54 atoms): 24 to 30 s each on one H200.", "HSE06 single point, with a search for lower states, in our DFT code (54 atoms): 9 s on one H200.", "DD-RSH-CAM single point, with a search for lower states, in our DFT code (54 atoms): 14 s on one H200.", "HSE06 single point of a reference in our DFT code, 2 runs (1 to 2 atoms): 11 to 17 s each on 8 vCPUs (AMD EPYC).", "r²SCAN+rVV10 single point, with a search for lower states, in our DFT code, 2 runs (54 atoms): 56 to 119 s each on 8 vCPUs (Intel Xeon).", "r²SCAN+rVV10 single point of a reference in our DFT code, 2 runs (1 to 2 atoms): 4 to 11 s each on 8 vCPUs (Intel Xeon)."]}